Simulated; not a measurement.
{"material": "amorphous Sc₀.₆Al₀.₄O₁.₅ on AlGaAs₂", "family": "amorphous insulators on silicon, germanium and other cubic channels", "design": {"channel": "AlGaAs2", "host": "Sc", "guest": "Al", "share": 0.4, "nitrogen": 0}, "what": "one periodic stack of amorphous Sc₀.₆Al₀.₄O₁.₅ and AlGaAs₂(001), with two interfaces", "formula": "Al47Ga24Sc35As40O99", "method": "A stack is periodic, with two abrupt interfaces on AlGaAs₂(001), and has no native oxide, interlayer, hydrogen or fixed charge. Both of the channel's faces end in Al and Ga. The insulator has just enough extra anions to take the electrons of the faces' cut bonds. The channel is an unstrained, ordered cell of eight atoms, and not a random alloy. The insulator was melted and quenched between the faces by the learned potential PET-MAD, with every mass set to 25 u, under restraints that keep the channel whole, its back bonds free of anions, the anions apart and the film unpolarised. Then r²SCAN relaxed it for up to about eight steps at one k-point, with the channel's inner planes held, and lined up the two sides by the potentials at their atoms. The insulator's edges are medians over 6 cells of the glass alone, which PET-MAD quenched and r²SCAN relaxed. They are from PBE0 with 1/ε∞ of exact exchange, in one snapshot of PET-MAD's zero-point and 300 K vibrations. The channel's edges are HSE06's at r²SCAN's lattice, with the valence edge raised as spin–orbit coupling raises r²SCAN's. The code is our DFT code, but for the channel's lattice and spin–orbit shift and the glass's ε∞, which are VASP's.", "check_against_measurements": {"summary": "This method failed its check, against internal photoemission from one group on 12 channels and photoemission from seven groups on silicon. Between channels, a change in the insulator's conduction edge over the channel's valence edge was 0.68 eV off (root mean square), where 0.5 was allowed and predicting no change gives 0.70. A change of insulator was 0.69 eV off for electrons, against 0.64, and 0.87 for holes, against 0.92. Without silica, both were about twice as far off as predicting no change. Against internal photoemission, the conduction edges of insulators other than silica lay 0.5 eV too low on silicon, on average, and 0.5 eV too high on germanium. Barriers for holes were 0.7 eV too high on average, and Al₂O₃'s and HfO₂'s on silicon 0.9 to 2.3 eV too high. Nine of the alloy channels weren't compared, SiGe among them. The channel's gap, which the barrier for electrons subtracts, is unchecked, as are the density, the permittivity and the bonds.", "properties": {}}, "caveats": ["The potential feels no long-range field, and it sets where the ions near the interface end up, and so the interface's dipole. Melting eight pairs again in r²SCAN moved their mean barriers by up to 0.7 eV, and the standard errors leave that out.", "A stack has a gap if r²SCAN gives it over 0.3 eV at its one k-point. The others are averaged in, and the mean is unsound if they are the majority.", "By our own rule, a cell is partly crystallised if its cations' strongest Bragg peak is over half a perfect crystal's. Glassy ones have 0.15 to 0.4 of it, and some lie between.", "The hybrid's gaps of these glasses can miss those of real films by about 2 eV either way. Silica's is 9.9 eV against a measured 8.9 (Afanas'ev and Stesmans, 2000)."], "this_stack": {"electron_barrier_ev": 1.581, "hole_barrier_ev": 3.135, "r2scan_gap_at_one_k_point_ev": 2.143}, "mean_of_all_stacks": {"electron_barrier_ev": 1.569, "hole_barrier_ev": 3.147, "percent_with_a_gap": 100.0}, "partly_crystallised": false, "strongest_bragg_peak_of_the_cations": 0.202, "mean_atom_of_the_channel_faces": {"bonds_to_insulator_anions": 2.0, "bonds_to_insulator_cations": 0.125, "bonds_along_the_face": 0.0, "share_with_under_four_bonds": 0.0}, "largest_force_left_ev_angstrom": 0.059, "quench_ps": 13.8, "structure_from_learned_potential": {"lattice_angstrom": [[11.347, 0.0, 0.0], [0.0, 11.347, 0.0], [0.0, 0.0, 32.646]], "sites_fractional": [["Al", 0.0406, 0.0092, 0.4424], ["Ga", 0.235, 0.2227, 0.4388], ["Al", 0.0335, 0.522, 0.4415], ["Ga", 0.2254, 0.7367, 0.4296], ["Al", 0.5085, 0.023, 0.4341], ["Ga", 0.7417, 0.227, 0.4348], ["Al", 0.5382, 0.5332, 0.4441], ["Ga", 0.7396, 0.759, 0.4289], ["As", 0.1269, 0.3734, 0.3962], ["As", 0.3737, 0.1305, 0.3903], ["As", 0.1188, 0.8774, 0.3883], ["As", 0.3841, 0.6237, 0.3957], ["As", 0.6288, 0.3812, 0.3966], ["As", 0.8923, 0.1213, 0.396], ["As", 0.6134, 0.8811, 0.389], ["As", 0.8853, 0.6292, 0.3946], ["Al", 0.0017, 0.2527, 0.3496], ["Ga", 0.2507, 0.0004, 0.3475], ["Al", 0.9976, 0.7497, 0.3469], ["Ga", 0.2554, 0.4975, 0.3509], ["Al", 0.5042, 0.2574, 0.3494], ["Ga", 0.756, 0.0037, 0.3496], ["Al", 0.4957, 0.7472, 0.3474], ["Ga", 0.7547, 0.5027, 0.3507], ["As", 0.1246, 0.125, 0.3041], ["As", 0.3754, 0.375, 0.3041], ["As", 0.1246, 0.625, 0.3041], ["As", 0.3754, 0.875, 0.3041], ["As", 0.6246, 0.125, 0.3041], ["As", 0.8754, 0.375, 0.3041], ["As", 0.6246, 0.625, 0.3041], ["As", 0.8754, 0.875, 0.3041], ["Al", 0.0, 0.0, 0.2607], ["Ga", 0.25, 0.25, 0.2607], ["Al", 0.0, 0.5, 0.2607], ["Ga", 0.25, 0.75, 0.2607], ["Al", 0.5, 0.0, 0.2607], ["Ga", 0.75, 0.25, 0.2607], ["Al", 0.5, 0.5, 0.2607], ["Ga", 0.75, 0.75, 0.2607], ["As", 0.1246, 0.375, 0.2172], ["As", 0.3754, 0.125, 0.2172], ["As", 0.1246, 0.875, 0.2172], ["As", 0.3754, 0.625, 0.2172], ["As", 0.6246, 0.375, 0.2172], ["As", 0.8754, 0.125, 0.2172], ["As", 0.6246, 0.875, 0.2172], ["As", 0.8754, 0.625, 0.2172], ["Al", 0.0, 0.25, 0.1738], ["Ga", 0.25, 0.0, 0.1738], ["Al", 0.0, 0.75, 0.1738], ["Ga", 0.25, 0.5, 0.1738], ["Al", 0.5, 0.25, 0.1738], ["Ga", 0.75, 0.0, 0.1738], ["Al", 0.5, 0.75, 0.1738], ["Ga", 0.75, 0.5, 0.1738], ["As", 0.1246, 0.125, 0.1303], ["As", 0.3754, 0.375, 0.1303], ["As", 0.1246, 0.625, 0.1303], ["As", 0.3754, 0.875, 0.1303], ["As", 0.6246, 0.125, 0.1303], ["As", 0.8754, 0.375, 0.1303], ["As", 0.6246, 0.625, 0.1303], ["As", 0.8754, 0.875, 0.1303], ["Al", 0.9984, 0.0019, 0.0868], ["Ga", 0.25, 0.2476, 0.0862], ["Al", 0.0008, 0.4989, 0.0854], ["Ga", 0.2523, 0.7487, 0.0862], ["Al", 0.5003, 0.9985, 0.0851], ["Ga", 0.7536, 0.2509, 0.0848], ["Al", 0.502, 0.5013, 0.0867], ["Ga", 0.7447, 0.7556, 0.0875], ["As", 0.1288, 0.3732, 0.0397], ["As", 0.3701, 0.1182, 0.043], ["As", 0.1206, 0.8718, 0.0447], ["As", 0.3865, 0.6319, 0.0409], ["As", 0.6272, 0.3792, 0.0428], ["As", 0.8865, 0.1295, 0.0394], ["As", 0.6244, 0.8744, 0.0392], ["As", 0.8711, 0.6317, 0.0464], ["Al", 0.0445, 0.219, 0.9938], ["Ga", 0.2349, 0.9978, 0.9992], ["Al", 0.9784, 0.7659, 0.002], ["Ga", 0.2858, 0.4773, 0.0021], ["Al", 0.4878, 0.2578, 0.0032], ["Ga", 0.775, 0.9825, 0.0002], ["Al", 0.5315, 0.7276, 0.9914], ["Ga", 0.7332, 0.5291, 0.0019], ["O", 0.4736, 0.7702, 0.9439], ["Sc", 0.0111, 0.8175, 0.7023], ["Sc", 0.669, 0.7415, 0.6046], ["O", 0.4752, 0.491, 0.4894], ["Sc", 0.1212, 0.1546, 0.9087], ["O", 0.2273, 0.0981, 0.7847], ["O", 0.7468, 0.8267, 0.4832], ["Sc", 0.1156, 0.9076, 0.8684], ["O", 0.274, 0.2758, 0.4916], ["Al", 0.1926, 0.2418, 0.5375], ["O", 0.2778, 0.8835, 0.9613], ["O", 0.0173, 0.9961, 0.9078], ["O", 0.0077, 0.0305, 0.5898], ["Al", 0.9365, 0.9122, 0.7972], ["Al", 0.4094, 0.7196, 0.8161], ["O", 0.3657, 0.3708, 0.7455], ["Al", 0.9604, 0.5531, 0.5237], ["O", 0.4479, 0.7615, 0.8656], ["O", 0.6222, 0.3292, 0.6543], ["Sc", 0.2224, 0.6682, 0.7585], ["O", 0.655, 0.6292, 0.458], ["O", 0.515, 0.2759, 0.8902], ["Sc", 0.6335, 0.114, 0.6919], ["Al", 0.4814, 0.6036, 0.5628], ["O", 0.1794, 0.8558, 0.7245], ["Sc", 0.3754, 0.8872, 0.9062], ["O", 0.6824, 0.8226, 0.8728], ["Sc", 0.8967, 0.9884, 0.6351], ["Al", 0.7113, 0.6866, 0.5046], ["O", 0.87, 0.6336, 0.8246], ["Al", 0.2557, 0.5002, 0.6724], ["O", 0.1175, 0.4243, 0.6847], ["O", 0.1469, 0.1178, 0.973], ["Sc", 0.5875, 0.2897, 0.5926], ["O", 0.2477, 0.0267, 0.8809], ["O", 0.8887, 0.4366, 0.6525], ["O", 0.7676, 0.293, 0.588], ["Sc", 0.6373, 0.1473, 0.9196], ["O", 0.6931, 0.7409, 0.6716], ["O", 0.1271, 0.6344, 0.4602], ["O", 0.2265, 0.0933, 0.5525], ["Al", 0.3102, 0.8965, 0.6933], ["Sc", 0.8037, 0.2707, 0.6505], ["Al", 0.8413, 0.4987, 0.6043], ["O", 0.6163, 0.9521, 0.7124], ["O", 0.394, 0.3634, 0.9806], ["O", 0.3277, 0.604, 0.5518], ["O", 0.2763, 0.8655, 0.5521], ["O", 0.0288, 0.1915, 0.7366], ["O", 0.6644, 0.0342, 0.5547], ["O", 0.0921, 0.9392, 0.8041], ["O", 0.0023, 0.2745, 0.9454], ["Sc", 0.2166, 0.7108, 0.9469], ["Sc", 0.1125, 0.2505, 0.6844], ["Sc", 0.2904, 0.983, 0.5039], ["O", 0.5006, 0.6644, 0.613], ["O", 0.4826, 0.5115, 0.8908], ["Sc", 0.3732, 0.3984, 0.9204], ["O", 0.1666, 0.0838, 0.4605], ["Al", 0.8117, 0.7415, 0.8598], ["O", 0.2577, 0.3681, 0.5624], ["Sc", 0.8348, 0.2069, 0.8529], ["Sc", 0.2002, 0.7241, 0.5236], ["O", 0.2661, 0.6152, 0.7059], ["Al", 0.9701, 0.7578, 0.6], ["O", 0.7072, 0.5679, 0.8741], ["O", 0.8662, 0.466, 0.5539], ["O", 0.9062, 0.865, 0.8472], ["Sc", 0.7816, 0.5966, 0.6864], ["O", 0.1023, 0.5717, 0.5432], ["O", 0.5704, 0.1746, 0.9715], ["O", 0.6266, 0.114, 0.4454], ["O", 0.8965, 0.0579, 0.7824], ["O", 0.2598, 0.8243, 0.4761], ["Sc", 0.3281, 0.1348, 0.6413], ["O", 0.268, 0.2652, 0.8993], ["Sc", 0.498, 0.3642, 0.7051], ["Sc", 0.1666, 0.9383, 0.5902], ["O", 0.5077, 0.1336, 0.6224], ["Al", 0.93, 0.6006, 0.9329], ["O", 0.0142, 0.1911, 0.8523], ["O", 0.7269, 0.0728, 0.8641], ["O", 0.7602, 0.2366, 0.4924], ["O", 0.7844, 0.1895, 0.7092], ["O", 0.7769, 0.2781, 0.9081], ["O", 0.1759, 0.5439, 0.6264], ["O", 0.5568, 0.9688, 0.8066], ["Sc", 0.8687, 0.3041, 0.5322], ["O", 0.4554, 0.0163, 0.4851], ["O", 0.5173, 0.1984, 0.7243], ["O", 0.0532, 0.8047, 0.557], ["O", 0.5975, 0.5202, 0.7056], ["O", 0.1778, 0.208, 0.6247], ["O", 0.9153, 0.8067, 0.7593], ["O", 0.5159, 0.2436, 0.5374], ["Sc", 0.3857, 0.4212, 0.8007], ["Sc", 0.0646, 0.1368, 0.7957], ["Sc", 0.8893, 0.8617, 0.523], ["O", 0.3835, 0.2485, 0.8149], ["Sc", 0.6185, 0.5776, 0.7638], ["O", 0.9593, 0.6455, 0.6893], ["O", 0.9281, 0.9796, 0.6968], ["O", 0.7464, 0.0198, 0.9458], ["Al", 0.6187, 0.0299, 0.6048], ["O", 0.8323, 0.8333, 0.5924], ["O", 0.8717, 0.7249, 0.9095], ["Sc", 0.358, 0.1815, 0.7529], ["O", 0.0652, 0.6208, 0.77], ["O", 0.9401, 0.4836, 0.8942], ["Sc", 0.3835, 0.1623, 0.8671], ["O", 0.3287, 0.5906, 0.8041], ["O", 0.211, 0.7794, 0.8928], ["O", 0.9728, 0.9478, 0.4839], ["O", 0.6123, 0.6779, 0.5451], ["O", 0.7144, 0.5659, 0.6225], ["Al", 0.0275, 0.5335, 0.6561], ["O", 0.277, 0.1932, 0.6957], ["O", 0.0304, 0.8439, 0.64], ["O", 0.3569, 0.991, 0.736], ["O", 0.2736, 0.966, 0.646], ["O", 0.4382, 0.8113, 0.6955], ["O", 0.8509, 0.4882, 0.9624], ["Sc", 0.8623, 0.9172, 0.9171], ["O", 0.3924, 0.4332, 0.6608], ["Al", 0.8877, 0.3665, 0.9296], ["O", 0.6328, 0.6248, 0.9716], ["O", 0.7867, 0.3703, 0.8337], ["O", 0.5584, 0.457, 0.8042], ["O", 0.9533, 0.6088, 0.611], ["O", 0.2697, 0.5383, 0.9482], ["Sc", 0.566, 0.6707, 0.901], ["O", 0.0429, 0.6725, 0.963], ["Al", 0.2129, 0.5131, 0.5746], ["O", 0.7897, 0.5914, 0.7489], ["Al", 0.0459, 0.1765, 0.5993], ["Al", 0.8388, 0.5041, 0.8528], ["O", 0.9617, 0.191, 0.6453], ["O", 0.5846, 0.8916, 0.6244], ["O", 0.3163, 0.8242, 0.7912], ["Al", 0.2318, 0.9438, 0.771], ["O", 0.8887, 0.8709, 0.979], ["O", 0.8638, 0.6751, 0.5204], ["Sc", 0.406, 0.3732, 0.5237], ["Sc", 0.6089, 0.4119, 0.8624], ["Al", 0.6169, 0.9606, 0.8549], ["O", 0.9617, 0.4537, 0.4825], ["Sc", 0.5419, 0.5195, 0.6404], ["Al", 0.5769, 0.843, 0.6758], ["O", 0.5026, 0.0183, 0.89], ["O", 0.5339, 0.7217, 0.7815], ["Sc", 0.6061, 0.1205, 0.5082], ["O", 0.0371, 0.2539, 0.5519], ["Sc", 0.502, 0.8935, 0.7582], ["Al", 0.9181, 0.6533, 0.7719], ["O", 0.7368, 0.0806, 0.6375], ["O", 0.5116, 0.451, 0.5788], ["Al", 0.9002, 0.1037, 0.7289]]}, "structure_after_r2scan": {"lattice_angstrom": [[11.347, 0.0, 0.0], [0.0, 11.347, 0.0], [0.0, 0.0, 32.646]], "sites_fractional": [["Al", 0.0408, 0.005, 0.4418], ["Ga", 0.2342, 0.2197, 0.4389], ["Al", 0.0321, 0.5268, 0.4398], ["Ga", 0.2277, 0.7377, 0.4289], ["Al", 0.505, 0.0208, 0.4342], ["Ga", 0.7359, 0.2243, 0.4324], ["Al", 0.5336, 0.5359, 0.4466], ["Ga", 0.7394, 0.7596, 0.4281], ["As", 0.1257, 0.372, 0.3966], ["As", 0.3716, 0.1292, 0.3903], ["As", 0.1203, 0.8764, 0.3878], ["As", 0.3833, 0.6216, 0.3962], ["As", 0.624, 0.3816, 0.3976], ["As", 0.891, 0.1195, 0.396], ["As", 0.6118, 0.8806, 0.389], ["As", 0.8833, 0.6299, 0.3941], ["Al", 0.0008, 0.2517, 0.3495], ["Ga", 0.2503, 0.0002, 0.347], ["Al", 0.9977, 0.7499, 0.3466], ["Ga", 0.2541, 0.4963, 0.3508], ["Al", 0.5027, 0.2565, 0.3495], ["Ga", 0.7546, 0.0026, 0.3493], ["Al", 0.495, 0.7457, 0.3476], ["Ga", 0.752, 0.5014, 0.3507], ["As", 0.1246, 0.125, 0.3041], ["As", 0.3754, 0.375, 0.3041], ["As", 0.1246, 0.625, 0.3041], ["As", 0.3754, 0.875, 0.3041], ["As", 0.6246, 0.125, 0.3041], ["As", 0.8754, 0.375, 0.3041], ["As", 0.6246, 0.625, 0.3041], ["As", 0.8754, 0.875, 0.3041], ["Al", 0.0, 0.0, 0.2607], ["Ga", 0.25, 0.25, 0.2607], ["Al", 0.0, 0.5, 0.2607], ["Ga", 0.25, 0.75, 0.2607], ["Al", 0.5, 0.0, 0.2607], ["Ga", 0.75, 0.25, 0.2607], ["Al", 0.5, 0.5, 0.2607], ["Ga", 0.75, 0.75, 0.2607], ["As", 0.1246, 0.375, 0.2172], ["As", 0.3754, 0.125, 0.2172], ["As", 0.1246, 0.875, 0.2172], ["As", 0.3754, 0.625, 0.2172], ["As", 0.6246, 0.375, 0.2172], ["As", 0.8754, 0.125, 0.2172], ["As", 0.6246, 0.875, 0.2172], ["As", 0.8754, 0.625, 0.2172], ["Al", 0.0, 0.25, 0.1738], ["Ga", 0.25, 0.0, 0.1738], ["Al", 0.0, 0.75, 0.1738], ["Ga", 0.25, 0.5, 0.1738], ["Al", 0.5, 0.25, 0.1738], ["Ga", 0.75, 0.0, 0.1738], ["Al", 0.5, 0.75, 0.1738], ["Ga", 0.75, 0.5, 0.1738], ["As", 0.1246, 0.125, 0.1303], ["As", 0.3754, 0.375, 0.1303], ["As", 0.1246, 0.625, 0.1303], ["As", 0.3754, 0.875, 0.1303], ["As", 0.6246, 0.125, 0.1303], ["As", 0.8754, 0.375, 0.1303], ["As", 0.6246, 0.625, 0.1303], ["As", 0.8754, 0.875, 0.1303], ["Al", 0.9974, 0.0014, 0.086], ["Ga", 0.2494, 0.2472, 0.086], ["Al", 0.0006, 0.4979, 0.0851], ["Ga", 0.2515, 0.7487, 0.0862], ["Al", 0.4993, 0.9984, 0.0845], ["Ga", 0.7529, 0.2501, 0.085], ["Al", 0.5012, 0.5011, 0.0863], ["Ga", 0.7439, 0.7555, 0.087], ["As", 0.1265, 0.3707, 0.039], ["As", 0.3662, 0.1162, 0.0419], ["As", 0.1172, 0.8672, 0.0438], ["As", 0.3832, 0.6306, 0.0401], ["As", 0.6236, 0.3751, 0.0426], ["As", 0.883, 0.1285, 0.0383], ["As", 0.6205, 0.8709, 0.038], ["As", 0.8672, 0.6275, 0.0459], ["Al", 0.0409, 0.2173, 0.9928], ["Ga", 0.2295, 0.9947, 0.9979], ["Al", 0.9732, 0.761, 0.0012], ["Ga", 0.2829, 0.4752, 0.0014], ["Al", 0.4839, 0.2559, 0.0021], ["Ga", 0.77, 0.9805, 0.9992], ["Al", 0.5258, 0.7228, 0.9897], ["Ga", 0.7269, 0.5246, 0.0016], ["O", 0.4653, 0.7619, 0.9419], ["Sc", 0.9945, 0.8093, 0.699], ["Sc", 0.6551, 0.7364, 0.602], ["O", 0.4785, 0.5065, 0.4955], ["Sc", 0.1117, 0.1492, 0.9077], ["O", 0.2117, 0.0906, 0.7824], ["O", 0.7468, 0.8268, 0.4822], ["Sc", 0.1092, 0.9033, 0.8665], ["O", 0.2712, 0.2756, 0.4916], ["Al", 0.1932, 0.2351, 0.5382], ["O", 0.2714, 0.8805, 0.9598], ["O", 0.0114, 0.9903, 0.9065], ["O", 0.9903, 0.0212, 0.5847], ["Al", 0.9265, 0.9019, 0.7955], ["Al", 0.3924, 0.7129, 0.8138], ["O", 0.3396, 0.3638, 0.7428], ["Al", 0.9514, 0.5508, 0.5266], ["O", 0.4328, 0.7544, 0.863], ["O", 0.5997, 0.2981, 0.6595], ["Sc", 0.2001, 0.6613, 0.7578], ["O", 0.6544, 0.6297, 0.4563], ["O", 0.506, 0.2676, 0.8879], ["Sc", 0.6141, 0.1154, 0.6921], ["Al", 0.4753, 0.596, 0.5556], ["O", 0.1606, 0.849, 0.7226], ["Sc", 0.367, 0.8813, 0.9049], ["O", 0.6662, 0.8144, 0.8684], ["Sc", 0.8765, 0.9832, 0.6311], ["Al", 0.708, 0.6871, 0.5031], ["O", 0.8463, 0.6274, 0.8232], ["Al", 0.2346, 0.4964, 0.6706], ["O", 0.0985, 0.4155, 0.6801], ["O", 0.1412, 0.1145, 0.9718], ["Sc", 0.5683, 0.2893, 0.5951], ["O", 0.2391, 0.0218, 0.8788], ["O", 0.8672, 0.4318, 0.6532], ["O", 0.7401, 0.319, 0.5959], ["Sc", 0.6287, 0.1395, 0.9181], ["O", 0.6669, 0.7282, 0.669], ["O", 0.1272, 0.6353, 0.4589], ["O", 0.2303, 0.0894, 0.5534], ["Al", 0.2916, 0.8879, 0.691], ["Sc", 0.7868, 0.264, 0.6529], ["Al", 0.8098, 0.4678, 0.601], ["O", 0.5955, 0.9472, 0.7096], ["O", 0.39, 0.3613, 0.9793], ["O", 0.3179, 0.5976, 0.5489], ["O", 0.259, 0.8581, 0.5516], ["O", 0.017, 0.1763, 0.732], ["O", 0.6576, 0.0334, 0.5539], ["O", 0.0807, 0.9302, 0.8022], ["O", 0.9972, 0.2713, 0.9443], ["Sc", 0.208, 0.7071, 0.9464], ["Sc", 0.0991, 0.2406, 0.6803], ["Sc", 0.2874, 0.9783, 0.5049], ["O", 0.4842, 0.6669, 0.6063], ["O", 0.4624, 0.5037, 0.8863], ["Sc", 0.36, 0.3938, 0.9192], ["O", 0.1643, 0.0821, 0.4607], ["Al", 0.7994, 0.7403, 0.8582], ["O", 0.2532, 0.3629, 0.563], ["Sc", 0.8221, 0.2007, 0.852], ["Sc", 0.1923, 0.717, 0.5214], ["O", 0.2412, 0.6102, 0.7046], ["Al", 0.9526, 0.7432, 0.5987], ["O", 0.6871, 0.5537, 0.874], ["O", 0.8621, 0.4456, 0.5507], ["O", 0.8961, 0.8594, 0.846], ["Sc", 0.7655, 0.5863, 0.6829], ["O", 0.0967, 0.5632, 0.541], ["O", 0.5646, 0.1723, 0.9699], ["O", 0.622, 0.1136, 0.4445], ["O", 0.886, 0.0449, 0.7792], ["O", 0.2629, 0.8209, 0.4758], ["Sc", 0.3083, 0.1233, 0.6343], ["O", 0.258, 0.2589, 0.8982], ["Sc", 0.4774, 0.3578, 0.7029], ["Sc", 0.1457, 0.9212, 0.5904], ["O", 0.4862, 0.1258, 0.6177], ["Al", 0.9173, 0.5952, 0.9318], ["O", 0.001, 0.1826, 0.8497], ["O", 0.7113, 0.0682, 0.8609], ["O", 0.7609, 0.236, 0.4901], ["O", 0.7703, 0.1776, 0.7098], ["O", 0.7727, 0.266, 0.9078], ["O", 0.1591, 0.5431, 0.624], ["O", 0.5358, 0.9635, 0.8049], ["Sc", 0.896, 0.3144, 0.5134], ["O", 0.4522, 0.016, 0.4851], ["O", 0.5013, 0.1946, 0.7275], ["O", 0.0384, 0.7917, 0.556], ["O", 0.5786, 0.5116, 0.7036], ["O", 0.156, 0.2003, 0.6208], ["O", 0.9035, 0.7967, 0.7577], ["O", 0.5131, 0.2474, 0.5364], ["Sc", 0.3654, 0.4157, 0.7979], ["Sc", 0.0493, 0.1291, 0.7929], ["Sc", 0.8874, 0.8604, 0.5227], ["O", 0.3657, 0.2448, 0.8133], ["Sc", 0.6028, 0.5723, 0.761], ["O", 0.942, 0.6412, 0.6843], ["O", 0.9092, 0.9686, 0.6925], ["O", 0.7396, 0.0122, 0.9441], ["Al", 0.6028, 0.0268, 0.603], ["O", 0.819, 0.8274, 0.5918], ["O", 0.8556, 0.718, 0.9081], ["Sc", 0.3392, 0.1769, 0.75], ["O", 0.0452, 0.6053, 0.7698], ["O", 0.9248, 0.4782, 0.8926], ["Sc", 0.373, 0.1569, 0.8653], ["O", 0.3098, 0.5853, 0.8019], ["O", 0.2013, 0.7752, 0.892], ["O", 0.9768, 0.9389, 0.4832], ["O", 0.6083, 0.675, 0.5427], ["O", 0.6939, 0.5572, 0.6203], ["Al", 0.0061, 0.5252, 0.6516], ["O", 0.2674, 0.1877, 0.6897], ["O", 0.0198, 0.834, 0.6364], ["O", 0.3387, 0.9835, 0.733], ["O", 0.253, 0.9567, 0.6439], ["O", 0.4196, 0.8029, 0.6919], ["O", 0.8428, 0.4815, 0.9618], ["Sc", 0.8592, 0.9099, 0.9177], ["O", 0.3743, 0.436, 0.6588], ["Al", 0.8793, 0.3601, 0.9287], ["O", 0.6261, 0.6185, 0.9711], ["O", 0.7693, 0.3632, 0.8326], ["O", 0.5385, 0.4511, 0.7998], ["O", 0.9298, 0.5919, 0.6057], ["O", 0.2614, 0.5347, 0.9474], ["Sc", 0.55, 0.6619, 0.8977], ["O", 0.0324, 0.6691, 0.9607], ["Al", 0.2062, 0.5089, 0.5736], ["O", 0.774, 0.5857, 0.7456], ["Al", 0.0261, 0.1681, 0.5946], ["Al", 0.8197, 0.4973, 0.8523], ["O", 0.9414, 0.181, 0.6405], ["O", 0.5721, 0.8874, 0.622], ["O", 0.3, 0.8175, 0.7889], ["Al", 0.2164, 0.9369, 0.7686], ["O", 0.8848, 0.8681, 0.9787], ["O", 0.8567, 0.6698, 0.5199], ["Sc", 0.3999, 0.3736, 0.5239], ["Sc", 0.5894, 0.4038, 0.8581], ["Al", 0.6027, 0.9548, 0.8524], ["O", 0.9594, 0.4565, 0.481], ["Sc", 0.5166, 0.5338, 0.6396], ["Al", 0.5584, 0.8385, 0.6731], ["O", 0.4921, 0.0114, 0.8887], ["O", 0.5161, 0.7152, 0.7788], ["Sc", 0.6039, 0.1232, 0.5077], ["O", 0.0345, 0.2431, 0.5464], ["Sc", 0.4845, 0.8877, 0.7561], ["Al", 0.8998, 0.644, 0.771], ["O", 0.7189, 0.078, 0.6361], ["O", 0.4951, 0.4488, 0.5795], ["Al", 0.8868, 0.0898, 0.7263]]}, "definitions": "The barrier for holes is the channel's valence edge less the insulator's, and that for electrons is the insulator's conduction edge less the channel's. By our own rule, the glass's valence edge passes over one filled level for every 20 anions, which in oxides usually puts it 0.2 to 0.7 eV under the highest, and with nitrogen can put it further. Its conduction edge passes over up to as many empty levels that are spread over fewer than ten atoms.", "run_times": ["r²SCAN and HSE06 on the channel's crystal in our DFT code (8 atoms): 41 s on 16 vCPUs (AMD EPYC).", "melt, quench and vibrations of the glass with PET-MAD, 6 runs (115 atoms): 2,468 to 2,528 s each on 4 vCPUs (AMD EPYC).", "r²SCAN relaxation of the glass in our DFT code, 6 runs (115 atoms): 87 to 407 s each on 16 vCPUs (AMD EPYC, Intel Xeon).", "levels of the glass in our DFT code, once with HSE06 and twice with dielectric-dependent PBE0, 6 runs (115 atoms): 326 to 812 s each on 16 vCPUs (AMD EPYC, Intel Xeon).", "melt and quench of the insulator on the channel with PET-MAD, 10 runs (245 atoms): 1,006 to 1,972 s each on 16 vCPUs (AMD EPYC).", "r²SCAN relaxation of the stack in our DFT code, 10 runs (245 atoms): 187 to 433 s each on 16 vCPUs (Intel Xeon)."]}